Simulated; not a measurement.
{"formula": "Rb3NaAu2P2", "space_group": "Pm", "property": "spin–orbit splittings at the band edges", "method": {"name": "r²SCAN with spin–orbit coupling", "program": "dft", "known_error": "In our tests on 11 semiconductors with no atom heavier than tellurium, r²SCAN's split-off energies were typically 5% under the measured ones (in Carrier and Wei, arXiv:cond-mat/0403409), while its gaps are usually too narrow, and its spin splittings have had only one test against measurement (Sakano et al., arXiv:1205.3005)."}, "notes": ["The bands, and so the gap, were made self-consistent with spin–orbit coupling, with no atom moved.", "Coordinates of k are in the reciprocal axes of the conventional cell."], "caution": "The crystal's structure or ground state is in some doubt; see the notes after the results.", "values": {"r²SCAN_gap_without_the_coupling_eV": 1.03, "r²SCAN_gap_with_the_coupling_eV": 0.96, "valence_top_at": "zone-boundary point k = (0.5, 0, −0.5)", "conduction_bottom_at": "near k = (0, 0.01, 0)", "valence_spin_splitting_meV": 0, "valence_spin_splitting_coefficient_α_eV_Å": 0.08, "conduction_spin_splitting_meV": 8, "conduction_spin_splitting_coefficient_α_eV_Å": 0.47}, "structure": {"cell": {"a": 6.268, "b": 6.107, "c": 6.187, "beta": 105.16}, "sites": [["Rb", "1a", 0, 0, 0], ["Rb", "1a", 0.3332, 0, 0.6475], ["Rb", "1b", 0.6435, 0.5, 0.9275], ["Na", "1b", 0.3402, 0.5, 0.3148], ["Au", "2c", 0.8066, 0.2481, 0.4559], ["P", "1a", 0.5537, 0, 0.2168], ["P", "1b", 0.0766, 0.5, 0.663]], "relaxed_in": "r²SCAN+rVV10", "starting_structure": "a calculated one from the Open Quantum Materials Database"}, "ground_state": {"method": "r²SCAN+rVV10", "program": "dft", "energy_above_hull_meV_per_atom": 36, "magnetic_order": "none"}, "notes_on_the_results": {"notes": ["Without the coupling, neither edge is a threefold level that lies clear of the other bands, so no split-off energy is given.", "Spins at the valence edge: the band's two branches lie within 1 meV of each other. Near the zone-boundary point k = (0.5, 0, −0.5) they part by 2αk, with a linear coefficient α of 0.08 eV Å along [0 1 0], under 0.05 roughly along [1 0 1], and next to nothing at right angles to both. The spins turn the opposite way to k as k goes round the point, in Dresselhaus's pattern. Their component along any one axis makes up at most 78% of their squared length, with each direction of k weighted by its splitting squared. Rashba's pattern makes up 11% of the spins' squared length, with the same weights.", "Spins at the conduction edge: the band's two branches lie 8.5 meV apart. The edge lies 0.011 Å⁻¹ from Γ, where time reversal makes them meet, and 2.3 meV lower than the band there. Near Γ they part by 2αk, with a linear coefficient α of 0.47 eV Å along [0 1 0], 0.19 roughly along [1 0 1], and next to nothing at right angles to both. The spins mix Rashba's pattern with Dresselhaus's. Their component along any one axis makes up at most 86% of their squared length, with each direction of k weighted by its splitting squared. Rashba's pattern makes up 45% of the spins' squared length, with the same weights.", "The remaining notes are on the crystal's structure and ground state.", "At its size, the gap in r²SCAN+rVV10 is typically 20 to 40% too narrow, by our tests, and can be under half the real one."]}, "run_times": {"this_property": ["r²SCAN single point, 2 runs (8 atoms): 4 s (36 k-points) and 11 s (168 k-points) on 4 vCPUs (AMD EPYC).", "r²SCAN single point with band energies, 2 runs (8 atoms, 36 k-points): 9 s (bands at 25 k-points) and 15 s (bands at 112 k-points) on 4 vCPUs (AMD EPYC).", "r²SCAN+SOC single point with band energies (8 atoms, 36 k-points, with a search for the band edges over many further k-points): 63 s on 16 vCPUs (Intel Xeon).", "Together these used 19 vCPU-minutes."]}}